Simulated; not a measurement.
{"formula": "RbUCl6", "space_group": "R-3m", "property": "altermagnetism and spin splitting", "method": {"name": "r²SCAN+U (U = 1 eV on uranium)", "program": "dft", "known_error": "Its classing of a given order agreed with a second analysis for all 137 antiferromagnets in our tests, so it is as sure as the calculated order and structure."}, "notes": ["These values belong to the calculated collinear order, which may well not be the real one, and another order would have others.", "The values leave out spin–orbit coupling.", "The remaining notes are on the crystal's structure and ground state.", "The moments on uranium are the spins alone, without the orbital moment, which opposes the spin and is usually as large or larger. The real moments on uranium, and their order, may be quite different, or they may vanish.", "In our tests on UO₂, CeO₂ and CeF₃, the gap in r²SCAN+U was about 1 to 3 eV too narrow (against the measured gaps in Chen and Kaltsoyannis, J. Phys. Chem. C 126, 11426, 2022; Lukens et al., Chemical Science, 2023; and Itoh et al., Journal of Luminescence, 2009).", "With spin–orbit coupling a gap in r²SCAN+U is usually too narrow, so it needn't be nearer the real one than the gap without.", "r²SCAN+U can choose the wrong magnetic order, or give one to a crystal that really has none."], "caution": "The crystal's structure or ground state is in some doubt; see the notes after the results.", "values": {"is_altermagnet": false, "largest_spin_moment_within_a_sphere_μB": 1.11}, "structure": {"cell": {"a": 9.908, "c": 9.108}, "sites": [["Rb", "3a", 0, 0, 0], ["U", "3b", 0, 0, 0.5], ["Cl", "18h", 0.1192, 0.8808, 0.6639]], "relaxed_in": "r²SCAN+U (U = 1 eV on uranium)", "starting_structure": "a calculated one from the Alexandria database"}, "ground_state": {"method": "r²SCAN+U", "program": "dft", "energy_above_hull_meV_per_atom": 6, "magnetic_order": "antiferromagnetic"}, "notes_on_the_results": {"notes": ["In the calculated order, spins are opposed in 2/3 of the U–U pairs at 6.48 Å and in 2/3 at 8.34 Å. The real crystal's pattern can be another.", "It isn't an altermagnet, since a translation takes one spin's atoms to the other's, which makes the two spins' bands the same at every k-point. None of the orders that were searched is one.", "The remaining notes are on the crystal's structure and ground state.", "The crystal's relaxation began in space group C2/m with 8 atoms in the primitive cell, and ended within 0.03 Å of the higher symmetry of space group R-3m.", "The crystal lies 6 meV per atom above another structure of this formula, one from our own calculations in space group R-3."]}}